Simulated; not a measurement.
{"formula": "C7H7BrO", "space_group": "P2_1", "property": "spin–orbit splittings at the band edges", "method": {"name": "r²SCAN with spin–orbit coupling", "program": "dft", "known_error": "In our tests on 11 semiconductors with no atom heavier than tellurium, r²SCAN's split-off energies were typically 5% under the measured ones (in Carrier and Wei, arXiv:cond-mat/0403409), while its gaps are usually too narrow, and its spin splittings have had only one test against measurement (Sakano et al., arXiv:1205.3005)."}, "notes": ["The bands, and so the gap, were made self-consistent with spin–orbit coupling, with no atom moved.", "Coordinates of k are in the reciprocal axes of the conventional cell.", "The remaining notes are on the crystal's structure and ground state.", "In a crystal of molecules, the gap in r²SCAN+rVV10 was typically 35 to 45% narrower than by G₀W₀ in our tests."], "values": {"r²SCAN_gap_without_the_coupling_eV": 3.77, "r²SCAN_gap_with_the_coupling_eV": 3.76, "valence_top_at": "near k = (0.5, 0.48, −0.5)", "conduction_bottom_at": "zone-boundary point k = (0.5, 0, 0)", "valence_spin_splitting_meV": 16, "valence_spin_splitting_coefficient_α_eV_Å": 0.28, "conduction_spin_splitting_meV": 0, "conduction_spin_splitting_coefficient_α_eV_Å": "under 0.05"}, "structure": {"cell": {"a": 5.969, "b": 4.731, "c": 12.087, "beta": 101}, "sites": [["C", "2a", 0.0145, 0, 0.1565], ["C", "2a", 0.0384, 0.7115, 0.6346], ["C", "2a", 0.1453, 0.2913, 0.3177], ["C", "2a", 0.1702, 0.4122, 0.7966], ["C", "2a", 0.1733, 0.1907, 0.2133], ["C", "2a", 0.1957, 0.5221, 0.6928], ["C", "2a", 0.3388, 0.1975, 0.854], ["H", "2a", 0.0349, 0.9202, 0.0748], ["H", "2a", 0.0602, 0.796, 0.554], ["H", "2a", 0.268, -0.0152, 0.8377], ["H", "2a", 0.3164, 0.257, 0.1764], ["H", "2a", 0.3413, 0.4607, 0.6566], ["H", "2a", 0.4943, 0.2091, 0.8184], ["H", "2a", 0.4655, 0.4137, 0.9895], ["O", "2a", 0.3917, 0.2276, 0.9736], ["Br", "2a", 0.3614, 0.5459, 0.4]], "relaxed_in": "r²SCAN+rVV10", "starting_structure": "a measured one from the Crystallography Open Database"}, "ground_state": {"method": "r²SCAN+rVV10", "program": "dft", "energy_above_hull_meV_per_atom": 193, "magnetic_order": "none"}, "notes_on_the_results": {"notes": ["Without the coupling, neither edge is a threefold level that lies clear of the other bands, so no split-off energy is given.", "Spins at the valence edge: the band's two branches lie 16 meV apart. The edge lies 0.028 Å⁻¹ from the zone-boundary point k = (0.5, 0.5, −0.5), where time reversal makes them meet, and 5.0 meV higher than the band there. Near that point they part by 2αk, with a linear coefficient α of 0.28 eV Å along [0 1 0] and next to nothing across it. The spins keep mostly to one axis, along [0 1 0]. Their component along it makes up 100% of their squared length, with each direction of k weighted by its splitting squared. Rashba's pattern makes up 0% of the spins' squared length, with the same weights.", "Spins at the conduction edge: the band's two branches lie within 1 meV of each other. Near the zone-boundary point k = (0.5, 0, 0) they have no splitting that is linear in k, or one with a coefficient under 0.05 eV Å.", "The remaining notes are on the crystal's structure and ground state.", "Its volume ends 6% smaller than in the measured structure from which it began. The calculation leaves out thermal and zero-point expansion."]}, "run_times": {"this_property": ["r²SCAN single point (32 atoms, 32 k-points): 16 s on 4 vCPUs (AMD EPYC).", "r²SCAN single point (32 atoms, 120 k-points): 10 s on 16 vCPUs (AMD EPYC).", "r²SCAN single point with band energies, 6 runs (32 atoms, 32 k-points): from 6 s (bands at 20 k-points) to 17 s (bands at 90 k-points) on 16 vCPUs (AMD EPYC), summing to 55 s.", "r²SCAN+SOC single point with band energies (32 atoms, 32 k-points, with a search for the band edges over many further k-points): 53 s on 16 vCPUs (AMD EPYC).", "Together these used 33 vCPU-minutes."]}}